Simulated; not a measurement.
{"formula": "AgAu14Bi", "space_group": "P4/mmm", "property": "optical response and colour of a metal", "method": {"name": "r²SCAN", "program": "dft", "known_error": "In our tests on 21 metals, its reflectance near 633 nm missed the measured one by 4 percentage points in the median, but by 19 to 28 in copper, TiN and AuAl₂, and in an earlier test by 38 in VN."}, "notes": ["The spectrum is that of independent particles, without local fields or spin–orbit coupling. The free electrons' damping isn't calculated, but taken as 0.1 eV. The transitions between bands are smeared by 0.1 eV, and their lifetimes, which would smooth peaks and dips, are left out.", "A reflectance is a flat surface's at normal incidence, and the colour is that of its mirror reflection in daylight. They and ε are means over polarisations. The film is free-standing and has that mean ε, and the sunlight is AM1.5G. The sphere is far smaller than the wavelength, and a value for a range is a mean over photon energy.", "r²SCAN puts the filled d bands of Au too high, so any transitions from them begin too low, in a true metal by some tenths of an eV.", "The lowest plasmon is taken as the first energy at which ε₁ rises through zero with an ε₂ under 2, or under 5 if that zero is sharp."], "values": {"unscreened_plasma_energy_of_free_electrons_eV": 5.75, "least_unscreened_plasma_energy_over_polarisations_eV": 5.39, "polarisation_of_plasmon_and_onset": "none, as they are those of the mean ε", "lowest_plasmon_eV": null, "interband_onset_eV": null, "reflectance_percent": {"450 nm": 51, "550 nm": 63, "633 nm": 77, "650 nm": 78}, "permittivity_at_633_nm": {"ε1": -14, "ε2": 9.2}, "interband_ε2": {"0.5 eV": 133, "0.75 eV": 70, "1 eV": 44, "1.25 eV": 26, "1.5 eV": 15, "2 eV": 8.3, "3 eV": 9.8, "5 eV": 4.8}, "plasmonic_quality_−ε1/ε2_at_633_nm": 1.6, "colour_CIELAB": {"L*": 84, "a*": 7, "b*": 12, "C*": 14}, "sunlight_absorbed_by_an_opaque_piece_percent": 25, "daylight_through_a_10_nm_film_percent": 40, "width_of_hyperbolic_range_eV": 0.0, "absorption_of_a_small_sphere_in_water_um2_per_um3": {"400 to 700 nm": 23, "700 to 1350 nm": 2.4}, "mean_interband_ε2_from_800_to_2500_nm": 51}, "structure": {"cell": {"a": 5.951, "c": 8.244}, "sites": [["Ag", "1a", 0, 0, 0], ["Au", "1b", 0, 0, 0.5], ["Au", "1d", 0.5, 0.5, 0.5], ["Au", "2e", 0, 0.5, 0.5], ["Au", "2f", 0, 0.5, 0], ["Au", "8r", 0.2445, 0.2445, 0.2567], ["Bi", "1c", 0.5, 0.5, 0]], "relaxed_in": "r²SCAN", "starting_structure": "a calculated one from the Alexandria database"}, "ground_state": {"method": "r²SCAN", "program": "dft", "energy_above_hull_meV_per_atom": 44, "magnetic_order": "none"}, "notes_on_the_results": {"notes": ["The free electrons' plasma energy is 5.75 eV (5.9 across c and 5.4 along c). The mean ε₁ first rises through zero at 5.30 eV, but with an ε₂ of 4.8 that is too damped to count as a plasmon. With such a loss a zero counts only if its width is under a fifth of its energy, and this one's width is more than that energy. The mean ε has no plasmon up to 23 eV.", "Up to 8 eV, the mean ε₂ of the transitions between bands has a local peak of 10 at 2.8 eV. It is already over 1 at 0.3 eV, the lowest energy that is looked at, so no onset is given.", "The absorption of a small sphere of it in water has no strong, clear peak between 0.5 and 5 eV, but rises to 78 μm² per μm³ by 5 eV. The sphere's plasmon needs ε₁ near −3.5 and a small ε₂."]}, "run_times": {"this_property": ["r²SCAN single point with independent-particle optics (16 atoms, 200 k-points, 100-point k-mesh for the optics, 238 bands, k·p interpolation between the k-points): 4.5 min on 4 vCPUs (Intel Xeon)."]}}